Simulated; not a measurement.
{"formula": "NaCdSe", "space_group": "P-1", "property": "relaxed structure and formation energy", "method": {"name": "r²SCAN+rVV10", "program": "dft"}, "notes": ["A learned potential took the relaxation's first steps, and DFT finished it. No distortion of lower symmetry was looked for, except any that an order of spins or orbitals brings, so the crystal may be unstable against one.", "The hull is built from a list of measured and predicted phases of these elements, in the same method. Most of those were relaxed by a learned potential and then loosely by DFT, which in a few left the potential's cell as it was.", "The formation energy is relative to bcc Na, hcp Cd and trigonal Se.", "Our list of phases has no other structure of this formula, so none was compared.", "The gap in r²SCAN+rVV10 is typically 20 to 30% too narrow, by our tests."], "structure": {"cell": {"a": 4.101, "b": 5.719, "c": 6.875, "alpha": 70, "beta": 77.39, "gamma": 78.39}, "sites": [["Na", "2i", 0.1739, 0.2101, 0.1134], ["Cd", "2i", 0.368, 0.2173, 0.5492], ["Se", "2i", 0.2386, 0.6612, 0.2192]], "relaxed_in": "r²SCAN+rVV10", "before_relaxation": {"source": "a calculated one from the Alexandria database", "space_group": "P-1", "cell": {"a": 4.203, "b": 5.762, "c": 7.005, "alpha": 70.44, "beta": 78.4, "gamma": 78.9}, "sites": [["Na", "2i", 0.1949, 0.2119, 0.1041], ["Cd", "2i", 0.3635, 0.2165, 0.5498], ["Se", "2i", 0.229, 0.6617, 0.2217]]}}, "values": {"formation_energy_eV_per_atom": -0.832, "energy_above_hull_meV_per_atom": 62, "cohesive_energy_eV_per_atom": 2.55, "band_gap_eV": 1.46, "gap_is_direct": false, "least_direct_gap_eV": 1.7, "density_g_per_cm3": 4.86, "volume_Å3_per_atom": 24.4, "magnetic_order": "none", "dimensions_of_bonding": 3, "is_polar": false, "nearest_neighbours_Å": {"Cd–Se": 2.75, "Na–Se": 2.94}, "neighbours": {"Na": "4 Se (2 at 2.94, 1 at 2.95 and 1 at 2.98 Å), 3 Cd (1 at 3.28, 1 at 3.33 and 1 at 3.51 Å) and 1 Na at 3.32 Å", "Cd": "3 Se (1 at 2.75, 1 at 2.81 and 1 at 2.82 Å), 2 Cd at 2.75 and 3.42 Å and 3 Na (1 at 3.28, 1 at 3.33 and 1 at 3.51 Å)", "Se": "3 Cd (1 at 2.75, 1 at 2.81 and 1 at 2.82 Å) and 4 Na (2 at 2.94, 1 at 2.95 and 1 at 2.98 Å)"}, "lowest_mixture_of_other_formulas": [{"formula": "Na4Cd3Se5", "space_group": "Pnma", "share_of_atoms": 0.667, "formation_energy_eV_per_atom": -1.028, "structure_is_from": "the Materials Project"}, {"formula": "Na2Se", "space_group": "Fm-3m", "share_of_atoms": 0.167, "formation_energy_eV_per_atom": -1.253, "structure_is_from": "the Materials Project"}, {"formula": "Cd", "share_of_atoms": 0.167}], "energy_above_that_mixture_meV_per_atom": 62}, "notes_on_the_results": {"notes": ["Through its 4 Se, Na shares edges with 4 Na and 1 Cd, and corners with 4 Na (Na–Se–Na 88 to 150°) and 10 Cd. Through its 3 Se, Cd shares edges with 1 Na and 2 Cd, and corners with 10 Na and 2 Cd (Cd–Se–Cd 95°).", "No moments survive from a start with parallel spins.", "The band gap is indirect, from the zone-boundary point k = (0, 0.5, 0) to a point near k = (0, 0, 0.33). The least direct gap lies at a point near k = (−0.01, 0.37, 0.19). Here k is in the reciprocal axes of the conventional cell."], "on_the_method": {"known_error": "On compounds with a large volume per atom in our tests, it missed measured formation enthalpies by 0.06 eV per atom and volumes by 1.7% on average. Its competing phases and elements may have used any of our builds. Put on one zero, their energies agreed within 0.13 meV per atom in nine of ten, but about one magnetic run in fifty ended in another state."}}, "run_times": {"relaxation_and_ground_state": ["The learned potential PET-MAD, first guess at the structure, which DFT may not use (6 atoms): 11 s on 4 vCPUs (Intel Xeon).", "r²SCAN+rVV10 single point (6 atoms, 72 k-points, spin-polarised): 20 s on 4 vCPUs (Intel Xeon).", "r²SCAN+rVV10 single point (6 atoms, 270 k-points): 7 s on 16 vCPUs (Intel Xeon).", "r²SCAN+rVV10 relaxation (6 atoms, 72 k-points, 7 steps): 15 s on 16 vCPUs (AMD EPYC).", "r²SCAN+rVV10 single point with band energies (6 atoms, 72 k-points, bands at 240 k-points): 13 s on 16 vCPUs (Intel Xeon).", "r²SCAN+rVV10 single point with band energies, 3 runs (6 atoms, 72 k-points): from 12 s (bands at 53 k-points) to 15 s (bands at 30 k-points) on 4 vCPUs (Intel Xeon), summing to 39 s.", "Together these used 14 vCPU-minutes."]}}